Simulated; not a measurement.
{"formula": "CdGa4As4Se", "space_group": "R3m", "property": "surface energy and band edges", "of": {"face": "(1 0 -1 4)", "terminations": ["half a plane of Ga, with Se at 0.11 Å beneath it as cut", "half a plane of Ga, with GaAs at 0.64 Å beneath it as cut"]}, "method": {"name": "r²SCAN on a slab, with HSE06 for the band edges that are marked so", "program": "dft", "known_error": "We haven't tested such a face's values against measurement."}, "notes": ["The cut leaves half of one plane on each side, and a face that ends in a whole plane can have very different values.", "The cut breaks 8.5 Ga–As (2.46 to 2.47 Å) and 2.8 Cd–Se (2.64 Å) bonds per nm², for the two new faces together.", "The slab's two sides differ, so its energy and stress are their means, and any pair of numbers is in the order of the terminations.", "The slab is bare and stoichiometric. A learned potential (PET-OMat) chose its cut and starting positions, from which r²SCAN relaxed it, with its middle held. A reconstruction may have been missed."], "caution": "Some of these results are doubtful; see the notes after them.", "values": {"mean_surface_energy_J_per_m2": 0.82, "ionisation_energy_eV": null, "electron_affinity_eV": null, "mean_tensile_surface_stress_averaged_over_directions_N_per_m": 0.9, "outer_atoms_move_out_from_slab_middle_A": [{"Ga": -1.14}, {"Ga": -1.11}]}, "structure": {"cell": {"a": 4.042, "c": 50.452}, "sites": [["Cd", "3a", 0, 0, 0], ["Ga", "3a", 0, 0, 0.1964], ["Ga", "3a", 0, 0, 0.4004], ["Ga", "3a", 0, 0, 0.5941], ["Ga", "3a", 0, 0, 0.7984], ["As", "3a", 0, 0, 0.0513], ["As", "3a", 0, 0, 0.2453], ["As", "3a", 0, 0, 0.4493], ["As", "3a", 0, 0, 0.8473], ["Se", "3a", 0, 0, 0.6422]], "relaxed_in": "r²SCAN", "starting_structure": "a calculated one from the Materials Project", "slab": {"atoms": 120, "thickness_A": 20.2, "surface_cell": {"a": 8.08, "b": 17.45, "gamma": 90.0}}}, "ground_state": {"method": "r²SCAN", "program": "dft", "energy_above_hull_meV_per_atom": 24, "magnetic_order": "none"}, "notes_on_the_results": {"notes": ["Once relaxed, the slab seems to have an electric field inside, which tilts its levels from one face to the other. So its levels are unreliable, and aren't given as values.", "Relaxing forms new Ga–Ga bonds of 2.49 Å.", "It moves Cd atoms by up to 2.7 Å, so the values are of a face that has rearranged, and may no longer end as it was cut.", "Another cut of this face, which the learned potential puts about as low or lower, wasn't calculated to the end or failed a check.", "The remaining notes are on the crystal's structure and ground state.", "At its size, the gap in r²SCAN is typically 20 to 40% too narrow, by our tests, and can be under half the real one."]}, "run_times": {"this_property": ["The learned potential PET-OMat, first guess at the structure, which DFT may not use (10 atoms): 10 s on 4 vCPUs (Intel Xeon).", "The learned potential PET-OMat, screening and relaxations of candidate slabs, 5 runs (at most 128 atoms): from 37 s (1 face) to 5.0 min (14 faces) on 16 vCPUs (AMD EPYC), summing to 9.4 min.", "r²SCAN relaxation in a fixed cell, 5 runs (cell with vacuum): from 2.5 min (60 atoms, 8 k-points, 4 steps) to 10 min (120 atoms, 6 k-points, 8 steps) on 16 vCPUs (Intel Xeon), summing to 27 min.", "r²SCAN relaxation in a fixed cell (60 atoms, 6 k-points, cell with vacuum, 4 steps): 3.9 min on 4 vCPUs (Intel Xeon 6975P-C).", "r²SCAN single point, 8 runs: from 51 s (10 atoms, 136 k-points) to 11 min (90 atoms, 7 k-points, cell with vacuum) on 4 vCPUs, summing to 33 min.", "r²SCAN single point, 22 runs: from 14 s (60 atoms, 3 k-points, cell with vacuum) to 14 min (100 atoms, 28 k-points, cell with vacuum) on 16 vCPUs, summing to 70 min.", "r²SCAN single point with band energies, 3 runs (cell with vacuum): from 5.2 min (90 atoms, 7 k-points, bands at 15 k-points) to 7.9 min (90 atoms, 8 k-points, bands at 17 k-points) on 16 vCPUs, summing to 19 min.", "r²SCAN single point with band energies (10 atoms, 100 k-points, bands at 1 k-point): 29 s on 4 vCPUs (AMD EPYC 7R43).", "HSE06 single point with band energies (10 atoms, 100 k-points, bands at 1 k-point): 25 s on 16 vCPUs (AMD EPYC).", "HSE06 single point, 3 runs (cell with vacuum): from 2.3 min (60 atoms, 3 k-points) to 5.4 min (60 atoms, 4 k-points) on 16 vCPUs, summing to 12 min.", "Together these used 39 vCPU-hours.", "These runs were for 8 cuts of its faces together."]}}